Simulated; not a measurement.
{"formula": "ZnFe2O4", "space_group": "R3m", "property": "orbital make-up of the electronic states", "method": {"name": "r²SCAN+U (U = 2.5 eV on Fe), with Löwdin's projections of the states", "program": "our DFT code", "known_error": "In our tests on eleven compounds of Cr to Ni, VASP's U, which acts on other orbitals than our DFT code's, gave the d states 1 to 9 points more of the valence edge, in one made the lowest empty state another band's, and moved the d states' centre up by up to 0.4 eV and the anion's p down by up to 0.6 in the five where those were compared, while another choice of orbitals often changes a share by 10 to 60% of itself."}, "notes": ["Our DFT code projects the states on free atoms' orbitals, made orthogonal by Löwdin's method, and our own script averages over energy, so counts and shares are approximate.", "A shell's centre is the mean energy of the middle 80% of its filled states, over all its element's atoms, and its marks are the means around their 10% and 90% points. Its count includes its share of the bonds, so a formally empty shell has one too.", "What a shell has below the lowest energy that is counted, as in the 2s bands of N, O and F, is left out, so its count can be short.", "In our tests against measurement (in arXiv:1505.05245 and arXiv:2007.11150), r²SCAN put the d states of Zn and Cd 1.6 to 3.2 eV too high.", "Energies are from the valence-band top, and states are counted down to −12 eV, or −17 for Zn 3d. A shell may have gaps between its marks, so its centre is a mean and needn't be a level. Weight in a distant band can pull a mark far out, and the centre too.", "The U lowers the filled states of the shell that it acts on and raises the empty ones, so these figures depend on its size.", "The shares of the highest filled and the lowest empty state are means over any states that are degenerate with them. Those within 0.3 eV can differ, since a flatter band nearby can outweigh that state.", "The rest of the states lies in shells that aren't named, such as most elements' outer s, or in no orbital, as between the atoms. Most metals' empty p shells aren't projected on, so their neighbours' counts and shares take in part of that weight.", "The remaining notes are on the crystal's structure and ground state.", "In our tests on oxides, the gap in r²SCAN with a U missed measured ones by 0.5 eV on average, and was about as often too wide as too narrow.", "r²SCAN+U can choose the wrong magnetic order, or give one to a crystal that really has none."], "values": {"filled_shells": {"Zn 3d": {"electrons_per_atom": 9.9, "centre_eV": -4.59, "lower_mark_eV": -5.7, "upper_mark_eV": -2.3}, "Fe 3d": {"electrons_per_atom": 5.7, "centre_eV": -5.98, "lower_mark_eV": -7.4, "upper_mark_eV": -2.2}, "O 2p": {"electrons_per_atom": 5.2, "centre_eV": -3.25, "lower_mark_eV": -6.4, "upper_mark_eV": -0.8}}, "shares_within_0.3_eV_of_the_valence_band_top_percent": {"O 2p": 78, "Fe 3d": 13, "Zn 3d": 7, "the rest": 1}, "shares_within_0.3_eV_of_the_conduction_band_bottom_percent": {"Fe 3d": 92, "O 2p": 5, "the rest": 3}, "shares_of_the_highest_filled_state_percent": {"O 2p": 81, "Fe 3d": 18, "the rest": 1}, "shares_of_the_lowest_empty_state_percent": {"Fe 3d": 89, "O 2p": 4, "the rest": 7}, "other_spins_edge_below_the_valence_band_top_eV": 0.14, "other_spins_edge_above_the_conduction_band_bottom_eV": 0.41, "top_and_bottom_have_opposite_spins": true}, "structure": {"cell": {"a": 5.965, "c": 14.586}, "sites": [["Zn", "3a", 0, 0, 0], ["Zn", "3a", 0, 0, 0.377], ["Fe", "3a", 0, 0, 0.6214], ["Fe", "9b", 0.1686, 0.8314, 0.8316], ["O", "3a", 0, 0, 0.2411], ["O", "3a", 0, 0, 0.7537], ["O", "9b", 0.1556, 0.8444, 0.0891], ["O", "9b", 0.1733, 0.8267, 0.5767]], "relaxed_in": "r²SCAN+U (U = 2.5 eV on Fe)", "starting_structure": "a calculated one from the Materials Project"}, "ground_state": {"method": "r²SCAN+U", "program": "our DFT code", "energy_above_hull_meV_per_atom": 18, "magnetic_order": "ferrimagnetic"}, "notes_on_the_results": {"notes": ["The remaining notes are on the crystal's structure and ground state.", "The crystal lies 18 meV per atom above another structure of this formula, one from the Materials Project in space group Fd-3m."]}, "run_times": {"this_property": ["Our DFT code, r²SCAN+U single point with density of states (14 atoms, 5×5×5 k-mesh, 12×12×12 k-mesh for the density of states, spin-polarised): 53 s on 16 vCPUs (AMD EPYC)."]}}